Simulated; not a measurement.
{"material": "amorphous In₅₁Zn₂₂Sn₁₈Hf₉ oxide", "family": "amorphous oxide semiconductors", "design": {"base": "In", "second": "Sn", "second_percent": 18, "third": "Hf", "third_percent": 9, "fourth": "Zn", "fourth_percent": 22}, "nominal_atomic_percent": {"Hf": 3.56, "In": 20.2, "O": 60.4, "Sn": 7.13, "Zn": 8.71}, "method": "One cell of this glass, which learned potentials quenched from the melt and DFT then relaxed. One cell's values scatter about the glass's. Springs kept the hot anions from pairing. So fast a quench leaves more disorder than a real glass has, and the composition may really crystallise or unmix. VASP then calculated the cells in r²SCAN+rVV10 at one k-point, without spin. A cell counts as relaxed if no force is over 0.15 eV/Å. A learned potential proposes how the ions follow a strain or a field, and directions in which it slides are pinned. That can leave one cell's modulus a fifth too high. The moduli are Voigt's averages, an upper bound. Neighbours are counted within 1.32 times the cation's usual distance to its three nearest anions, and their means are over the cations. The mean bond length averages each kind of bond's median. The formation energy is from the elements' crystals and molecules, whose runs had their own cutoff and k-meshes, with no correction. The electrons' responses are plain r²SCAN's. ε∞ is from our DFT code, by perturbation theory on a 3×3×3 mesh, with the cells as VASP had relaxed them. The ions' part of κ is VASP's, with Born charges from a finite field at one k-point. The spectrum is VASP's, of independent electrons on a 3×3×3 mesh, with the empty bands raised by HSE06's shift. Tauc's line is fitted where α is 30,000 to 200,000 per cm, and no gap is given where it ends well below the cells' lowest transitions. The index is at 633 nm, from our DFT code's ε∞, with that spectrum's dispersion.", "check_against_measurements": {"summary": "Against measurements on dense films and bulk glasses of oxides and oxynitrides, this method's mean error, and its root-mean-square error in a change, were: density 1% low and 5% (45 cases); Young's modulus 18% low and 21% (29 cases); index 1% high and 3% (34 cases); dielectric constant κ 3% low and 37% (76 cases); Tauc gap 13% low and 23% (31 cases, and 1 with no value). Over amorphous materials of all sorts, they were 1% high and 2% for 50 bond lengths, and 1% high and 13% for 53 coordination numbers. No formation energy or thermal conductivity was compared. Those cases had ε∞ from VASP's finite field at one k-point, so the index and κ with our DFT code's ε∞ haven't been compared with measurements.", "properties": {"density": {"bar": "met", "least_change_taken_as_resolved": "12%"}, "Young's modulus": {"bar": "missed, with an error in a change of 21% (23% among films), against a bar of 11% and 64% for predicting no change", "least_change_taken_as_resolved": "26%"}, "refractive index": {"bar": "missed, with an error in a change of 4.1% among films, against a bar of 3.5% and 19% for predicting no change", "least_change_taken_as_resolved": "7%"}, "dielectric constant κ": {"bar": "missed, with an error in a change of 37% (45% among films), against a bar of 15% and 90% for predicting no change", "least_change_taken_as_resolved": "57%"}, "mean bond length": {"bar": "missed, with an error in a change of 2.7% among films, against a bar of 2% and 22% for predicting no change", "least_change_taken_as_resolved": "4%"}, "mean coordination number": {"bar": "missed, with an error in a change of 13% (15% among films), against a bar of 10% and 69% for predicting no change", "least_change_taken_as_resolved": "17%"}}}, "atoms_in_the_cell": {"Hf": 3, "In": 20, "O": 59, "Sn": 7, "Zn": 9}, "density_g_per_cm3": 6.934, "mean_coordination": 5.333, "mean_bond_length_angstrom": 2.105, "formation_energy_ev_per_atom": -1.931, "static_dielectric_constant": 20.124, "refractive_index": 2.16, "electronic_dielectric_constant": 4.426, "hse06_gap_between_levels_at_gamma_ev": 2.451, "failures": ["It gave no elastic constants. They came out unstable, which this method's noise can cause."], "structure_from_the_learned_potential": {"cubic_cell_side_angstrom": 10.768, "positions_angstrom": {"Hf": [[7.512, 1.191, 6.547], [6.254, 7.697, 2.529], [9.517, 5.884, 3.206]], "In": [[4.778, 2.962, 9.361], [10.669, 1.036, 5.844], [4.709, 1.112, 3.616], [9.554, 8.796, 5.676], [4.671, 0.037, 0.649], [2.067, 3.299, 4.526], [4.417, 5.177, 4.205], [1.072, 8.905, 8.515], [3.746, 7.247, 10.579], [2.771, 9.293, 5.707], [10.207, 1.358, 9.548], [4.705, 6.361, 7.662], [5.165, 4.236, 1.37], [4.611, 9.633, 8.343], [2.3, 2.546, 0.436], [9.192, 6.786, 8.312], [7.688, 10.035, 9.046], [1.61, 4.786, 8.429], [7.452, 5.857, 5.564], [10.403, 2.538, 2.103]], "O": [[9.148, 4.287, 1.917], [3.366, 0.036, 7.099], [5.347, 7.747, 9.238], [6.266, 0.532, 2.065], [0.671, 1.788, 3.722], [6.472, 2.969, 10.692], [2.005, 7.841, 4.231], [8.71, 0.164, 10.759], [3.532, 3.247, 7.729], [8.334, 8.196, 9.69], [3.771, 1.558, 1.734], [0.797, 4.068, 0.994], [5.814, 10.667, 9.737], [5.992, 4.069, 3.211], [7.761, 7.685, 6.416], [4.031, 2.56, 4.915], [0.616, 1.25, 0.623], [3.659, 4.054, 0.008], [10.132, 7.069, 4.78], [6.524, 10.261, 7.164], [3.188, 4.219, 2.802], [3.429, 1.295, 9.756], [0.764, 0.3, 8.186], [6.682, 1.403, 4.621], [8.751, 10.646, 5.221], [6.694, 9.184, 3.938], [4.619, 7.161, 3.616], [1.344, 2.411, 6.332], [3.87, 9.99, 4.065], [0.343, 5.274, 6.814], [2.79, 5.146, 5.562], [7.406, 8.604, 1.225], [0.147, 9.15, 10.42], [0.659, 5.087, 3.757], [5.57, 6.307, 1.016], [9.114, 2.352, 6.064], [9.537, 9.812, 2.607], [8.772, 0.744, 8.082], [8.511, 1.77, 2.568], [9.2, 3.239, 9.878], [1.216, 2.86, 9.153], [7.607, 6.58, 3.48], [3.031, 6.181, 8.867], [2.86, 9.177, 9.725], [5.713, 4.877, 8.86], [6.486, 2.596, 7.645], [4.615, 8.839, 1.384], [2.495, 7.026, 1.429], [8.121, 5.634, 10.082], [0.062, 5.928, 9.444], [1.786, 7.82, 6.868], [0.657, 10.009, 5.208], [4.58, 8.244, 6.619], [9.828, 6.856, 1.408], [5.54, 5.191, 6.016], [8.703, 4.494, 4.597], [8.358, 5.025, 7.422], [1.934, 9.881, 2.115], [10.002, 8.552, 7.648]], "Sn": [[9.312, 8.871, 0.755], [7.502, 3.999, 9.005], [1.24, 6.429, 5.412], [2.342, 1.58, 7.929], [9.884, 5.04, 0.172], [3.168, 8.445, 2.764], [7.813, 10.745, 3.355]], "Zn": [[9.772, 4.077, 6.268], [6.239, 8.848, 5.792], [1.825, 5.388, 2.089], [6.806, 7.093, 10.409], [4.979, 3.265, 6.42], [1.62, 10.16, 0.309], [7.48, 1.498, 0.752], [0.576, 10.453, 3.273], [7.588, 3.13, 3.687]]}}, "structure_relaxed_by_dft": {"cubic_cell_side_angstrom": 10.755, "positions_angstrom": {"Hf": [[7.481, 1.197, 6.511], [6.233, 7.73, 2.533], [9.489, 5.881, 3.195]], "In": [[4.796, 2.947, 9.328], [10.593, 0.942, 6.12], [4.677, 1.094, 3.607], [9.526, 8.778, 5.644], [4.699, 0.017, 0.63], [2.026, 3.234, 4.548], [4.364, 5.126, 4.155], [1.073, 8.844, 8.541], [3.748, 7.249, 10.568], [2.737, 9.28, 5.725], [10.221, 1.369, 9.561], [4.69, 6.358, 7.639], [5.331, 4.291, 1.276], [4.624, 9.637, 8.333], [2.339, 2.564, 0.497], [9.19, 6.786, 8.263], [7.728, 10.024, 9.0], [1.61, 4.777, 8.416], [7.413, 5.857, 5.54], [10.398, 2.566, 2.116]], "O": [[9.12, 4.299, 1.886], [3.374, 0.046, 7.093], [5.344, 7.755, 9.213], [6.258, 0.547, 2.051], [0.663, 1.782, 3.709], [6.516, 2.978, 10.652], [2.003, 7.813, 4.263], [8.724, 0.184, 10.713], [3.527, 3.264, 7.717], [8.368, 8.196, 9.669], [3.685, 1.428, 1.751], [0.799, 4.082, 0.968], [5.854, 10.677, 9.713], [5.97, 4.064, 3.179], [7.736, 7.677, 6.416], [4.017, 2.536, 4.918], [0.637, 1.27, 0.636], [3.734, 4.024, 0.04], [10.106, 7.043, 4.784], [6.519, 10.255, 7.157], [3.095, 4.108, 2.818], [3.45, 1.296, 9.748], [0.781, 0.29, 8.188], [6.656, 1.412, 4.61], [8.705, 10.622, 5.222], [6.647, 9.209, 3.93], [4.598, 7.116, 3.582], [1.313, 2.369, 6.353], [3.823, 9.97, 4.067], [0.318, 5.258, 6.817], [2.77, 5.104, 5.561], [7.399, 8.62, 1.211], [0.167, 9.172, 10.417], [0.616, 5.069, 3.757], [5.608, 6.343, 0.986], [9.078, 2.35, 6.023], [9.519, 9.807, 2.622], [8.852, 0.718, 7.991], [8.506, 1.779, 2.557], [9.219, 3.255, 9.809], [1.235, 2.856, 9.164], [7.594, 6.611, 3.479], [3.041, 6.157, 8.879], [2.872, 9.184, 9.732], [5.715, 4.882, 8.836], [6.475, 2.588, 7.639], [4.593, 8.823, 1.394], [2.509, 6.983, 1.435], [8.118, 5.636, 10.049], [0.082, 5.962, 9.419], [1.787, 7.773, 6.892], [0.639, 10.005, 5.259], [4.557, 8.241, 6.604], [9.807, 6.862, 1.397], [5.506, 5.19, 5.98], [8.662, 4.49, 4.566], [8.342, 5.029, 7.373], [1.809, 9.766, 2.139], [9.993, 8.569, 7.623]], "Sn": [[9.326, 8.866, 0.769], [7.513, 4.012, 8.958], [1.231, 6.397, 5.415], [2.363, 1.587, 7.937], [9.885, 5.052, 0.15], [3.129, 8.425, 2.771], [7.809, 10.747, 3.342]], "Zn": [[9.76, 4.062, 6.215], [6.216, 8.842, 5.78], [1.816, 5.367, 2.11], [6.827, 7.138, 10.374], [4.964, 3.278, 6.395], [1.645, 10.197, 0.337], [7.492, 1.498, 0.744], [0.575, 10.525, 3.335], [7.557, 3.111, 3.696]]}}, "run_times": ["r²SCAN response to a field in our DFT code, 4 runs (98 to 101 atoms): 32 to 39 s each on one H100."]}